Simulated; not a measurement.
{"formula": "Tl2PuBr2Cl4", "space_group": "C2/m", "property": "magnetic ground state among collinear orders", "method": {"name": "r²SCAN+U (U = 1 eV on Pu)", "program": "dft", "known_error": "Our tests don't give its error for the magnetic order of a compound of Np or Pu, and it can choose the wrong order, or give one to a crystal that really has none."}, "notes": ["The moments are spins alone, and a site's is that within a sphere whose radius is about 0.4 of its atom's shortest bond.", "The values with spin–orbit coupling rest on a further run, with no atom moved and the spins started along c. All the others leave it out. A small change in an actinide's spin doesn't show that the coupling matters little.", "The moments on plutonium are the spins alone, without the orbital moment, which opposes the spin and is usually as large or larger. The real moments on plutonium, and their order, may be quite different, or they may vanish."], "caution": "Some of these results are doubtful; see the notes after them.", "values": {"magnetic_order": "ferromagnetic", "kind_of_order_is_decided_in_this_method": false, "net_moment_μB_per_formula_unit": 4.0, "magnetisation_T": 0.16, "site_moments_μB": {"Pu": 3.89, "Br": -0.03}, "with_spin_orbit": {"sizes_of_spin_moments_μB": {"Pu": 3.7}, "net_spin_moment_μB_per_formula_unit": 3.86}, "without_it_on_the_same_k_points": {"sizes_of_spin_moments_μB": {"Pu": 3.89}, "net_spin_moment_μB_per_formula_unit": 4.0}, "list_of_orders": [{"order": "spins opposed in all of the Pu–Pu pairs at 7.19 Å, half at 7.39 Å and none at 7.56 Å", "energy_meV_per_magnetic_atom": -0.2}, {"order": "spins opposed in none of the Pu–Pu pairs at 7.19 Å, all at 7.39 Å and all at 7.56 Å", "energy_meV_per_magnetic_atom": 0.0}, {"order": "parallel spins", "energy_meV_per_magnetic_atom": 0}, {"order": "spins opposed in none of the Pu–Pu pairs at 7.19 Å, none at 7.39 Å and all at 7.56 Å", "energy_meV_per_magnetic_atom": 0.0}]}, "structure": {"cell": {"a": 13.439, "b": 7.194, "c": 7.561, "beta": 126.68}, "sites": [["Tl", "4i", 0.2355, 0, 0.7678], ["Pu", "2a", 0, 0, 0], ["Br", "4i", 0.2521, 0, 0.3362], ["Cl", "8j", 0.0458, 0.2471, 0.8057]], "relaxed_in": "r²SCAN+U (U = 1 eV on Pu)", "starting_structure": "a calculated one from the Alexandria database"}, "ground_state": {"method": "r²SCAN+U", "program": "dft", "energy_above_hull_meV_per_atom": 39}, "notes_on_the_results": {"notes": ["By their coarse meshes of k-points, the list's energies can be several meV off.", "The magnetic order is undecided, since the lowest states are too close to rank with confidence. One of them has opposed spins and no net moment, and the values are for another. The spins lie 7.2 Å or more apart and hardly couple, so they would be paramagnetic at all but the lowest temperatures.", "This is the lowest state found from ten collinear starts. The list's distances and energies, per Pu, are from rougher runs with fewer k-points, on the structure relaxed from parallel spins. With the full k-points, and relaxed only where that promised a gain, the best other state lies within 0.1 meV per Pu of it. The gap depends on the order: in r²SCAN+U and on the same k-points, another state, with opposed spins and no net moment, has a gap that is 0.05 eV wider. The list leaves out further states, from +0.1 up.", "The electrons with a U may settle in several states, and this is the lowest that a search found in this cell."]}}